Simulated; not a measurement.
{"title": "Pd dissolved in TiSi", "series": ["Guests in TiSi, between the sites", "Guests in TiSi, on the Si site", "Guests in TiSi, on the Ti site", "Pd in silicides, between the sites", "Pd in silicides, on a metal's site", "Pd in silicides, on a non-metal's site"], "method": "Plane-wave PAW DFT in our DFT code, in a neutral periodic cell of the ideal crystal, of fixed size, at 0 K, with no zero-point energy or spin–orbit coupling. The learned potential PET-MAD-S 1.6 proposed starting structures, and gives none of the values. r²SCAN relaxed them with quicker settings: a 2×2×2 k-mesh, a smearing of 0.2 eV, coarser grids, larger cores for a host's late metals, and plane waves that fade out around 390 eV. r²SCAN's energies are single points at those structures, on a 6×6×5 mesh (interpolated from a coarser one) with that cutoff at 390 eV and a search for lower electronic and magnetic states, and are extrapolated from a smearing of 0.1 eV to none. PBEsol, RPBE and optB86b-vdW gave single points on the coarse mesh, with spin only where r²SCAN has moments and with those structures stretched to each one's own lattice, and take r²SCAN's correction for the mesh.", "definitions": "A solution energy is that of putting one guest atom in the crystal, and is positive where that costs energy. The guest comes from face-centred cubic Pd. A removed host atom goes to a reservoir at either of two limits. Each is where the host meets that pure element (hexagonal close-packed Ti; diamond-cubic Si) or, if that comes first, where the other element's vacancies cost nothing. Each method has its own limits, which are named as in r²SCAN. These are outer bounds, which ignore antisites, the host's other compounds and any that the guest would form. A relaxation volume is by how much the defect would swell the crystal at a fixed shape (which the bulk modulus also assumes), from the cell's pressure. The strain energy is roughly what that swelling would take off the solution energy, and hasn't been taken off. A route's highest saddle includes the making of any vacancy, and so is its activation energy in equilibrium, along its easiest direction. Routes and sites that aren't listed aren't compared, and may be lower.", "known_errors": "These solution energies haven't been checked against measurements. Interstitials' barriers in compounds haven't been checked against measurements. In compounds, activation energies were on average 51% off the measured ones, and 9 of 10 were too high. That misses our mark for the values. In tests, a final mesh 1.6 times as dense moved 9 solution energies by 0.03 eV on average (0.9% of their size, and 0.06 eV at most). Cells of twice the size moved 15 solution energies by 0.05 eV on average (1.4% of their size, and 0.19 eV at most). VASP in our DFT code's place moved 9 solution energies by 0.01 eV on average (0.3% of their size, and 0.03 eV at most).", "host": {"name": "TiSi", "structure": "FeB type", "space_group": "Pnma (62)", "r²SCAN lattice constants, Å": [6.507, 3.631, 4.99], "r²SCAN bulk modulus, GPa": 155, "supercell": "96 sites, at least 11.91 Å from their images", "formation energy, eV per atom": {"r²SCAN": -0.81, "PBEsol": -0.85, "RPBE": -0.74, "optB86b-vdW": -0.77}, "r²SCAN mean Bader charges, e": {"Ti": 1.26, "Si": -1.26}, "r²SCAN chemical potentials, in eV from the pure elements'": {"Ti-rich": {"Ti": 0.0, "Si": -1.61}, "Si-rich": {"Ti": -1.61, "Si": 0.0}}}, "sites": {"on the Ti site": {"solution energy, eV": {"against pure Ti": {"r²SCAN": 2.0, "PBEsol": 1.83, "RPBE": 1.73, "optB86b-vdW": 1.85}, "Ti-rich": {"r²SCAN": 2.0, "PBEsol": 1.83, "RPBE": 1.73, "optB86b-vdW": 1.85}, "Si-rich": {"r²SCAN": 0.39, "PBEsol": 0.12, "RPBE": 0.25, "optB86b-vdW": 0.3}}, "agreement": "r²SCAN, PBEsol, RPBE and optB86b-vdW put its value against pure Ti from 1.73 to 2.00 eV, a spread of 14% of r²SCAN's value.", "in r²SCAN": {"guest's nearest atoms' distances, Å": {"Si": [2.5, 2.56, 2.57, 2.57, 2.58, 2.77, 2.79], "Ti": [3.16, 3.17, 3.2, 3.21]}, "guest's Bader charge, e": -0.52, "guest's Bader volume, Å³": 17.6, "guest's moment, μB": 0.0, "relaxation volume, Å³": 0.8, "those distances in the perfect crystal, Å": {"Si": [2.56, 2.57, 2.57, 2.57, 2.57, 2.72, 2.76], "Ti": [3.19, 3.19, 3.23, 3.23, 3.23, 3.23]}, "guest's distance from the site, Å": 0.08, "largest move of a host atom, Å": 0.04, "strain energy of the fixed cell, eV": 0.0, "atoms around the guest (x y z from it, Å)": "Si -0.84 0.01 -2.36; Si -1.38 -1.80 1.19; Si -1.37 1.82 1.19; Si 1.83 -1.81 0.14; Si 1.82 1.82 0.14; Si 2.44 0.01 -1.32; Si -0.82 0.01 2.67; Ti -2.29 -1.81 -1.22; Ti -2.29 1.83 -1.22; Ti 1.00 -1.82 -2.44; Ti 1.00 1.84 -2.44; Ti 0.99 -1.82 2.57; Ti 0.99 1.83 2.57; Ti -3.25 0.01 1.29"}}, "on the Si site": {"solution energy, eV": {"against pure Si": {"r²SCAN": 1.19, "PBEsol": 1.29, "RPBE": 1.04, "optB86b-vdW": 1.15}, "Ti-rich": {"r²SCAN": -0.42, "PBEsol": -0.42, "RPBE": -0.44, "optB86b-vdW": -0.4}, "Si-rich": {"r²SCAN": 1.19, "PBEsol": 1.29, "RPBE": 1.04, "optB86b-vdW": 1.15}}, "agreement": "r²SCAN, PBEsol, RPBE and optB86b-vdW put its value against pure Si from 1.04 to 1.29 eV, a spread of 21% of r²SCAN's value.", "in r²SCAN": {"guest's nearest atoms' distances, Å": {"Si": [2.37, 2.37], "Ti": [2.63, 2.63, 2.63, 2.67, 2.67, 2.76, 2.78]}, "guest's Bader charge, e": -1.68, "guest's Bader volume, Å³": 21.0, "guest's moment, μB": 0.0, "relaxation volume, Å³": 6.3, "those distances in the perfect crystal, Å": {"Si": [2.39, 2.39], "Ti": [2.56, 2.57, 2.57, 2.57, 2.57, 2.72, 2.76]}, "guest's distance from the site, Å": 0.05, "largest move of a host atom, Å": 0.08, "strain energy of the fixed cell, eV": 0.01, "atoms around the guest (x y z from it, Å)": "Si -0.51 1.82 1.43; Si -0.51 -1.82 1.43; Ti -1.40 -1.88 -1.17; Ti -1.40 1.88 -1.17; Ti 0.93 0.00 -2.46; Ti 1.90 -1.86 0.08; Ti 1.90 1.86 0.08; Ti -2.39 0.00 1.38; Ti 0.91 0.00 2.63; Si -3.16 0.00 -1.06; Si 3.27 0.00 -1.05"}}, "added, as an interstitial": {"solution energy, eV": {"r²SCAN": 3.14, "PBEsol": 3.05, "RPBE": 2.94, "optB86b-vdW": 3.05}, "agreement": "r²SCAN, PBEsol, RPBE and optB86b-vdW put it from 2.94 to 3.14 eV, a spread of 6% of r²SCAN's value.", "in r²SCAN": {"form": "The guest lies off the sites, 1.96 Å from the nearest.", "guest's nearest atoms' distances, Å": {"Si": [2.35, 2.45, 2.45, 2.46], "Ti": [2.36, 2.38, 2.38, 2.43]}, "guest's Bader charge, e": -1.35, "guest's Bader volume, Å³": 16.9, "guest's moment, μB": 0.0, "relaxation volume, Å³": 23.4, "atoms around the guest (x y z from it, Å)": "Si -1.12 0.00 -2.06; Ti -2.28 0.00 0.59; Ti 0.49 2.11 -1.00; Ti 0.49 -2.11 -1.00; Ti 1.58 0.00 1.85; Si -0.47 1.83 1.57; Si -0.47 -1.83 1.57; Si 2.26 0.00 -0.96; Si -1.06 0.00 3.05; Si 2.81 1.85 0.49; Si 2.81 -1.85 0.49", "strain energy of the fixed cell, eV": 0.19}}}, "compared": {"Ti-rich": {"lowest of these sites": {"r²SCAN": "Si site", "PBEsol": "Si site", "RPBE": "Si site", "optB86b-vdW": "Si site"}, "each route's highest saddle over the guest on its lowest site, eV": {"as an interstitial": {"r²SCAN": 5.14, "PBEsol": 5.05, "RPBE": 4.87, "optB86b-vdW": 4.94}, "by Ti vacancies": {"r²SCAN": 8.66, "PBEsol": 8.55, "RPBE": 7.92, "optB86b-vdW": 8.27}}, "lowest of these routes": {"r²SCAN": "as an interstitial", "PBEsol": "as an interstitial", "RPBE": "as an interstitial", "optB86b-vdW": "as an interstitial"}}, "Si-rich": {"lowest of these sites": {"r²SCAN": "Ti site", "PBEsol": "Ti site", "RPBE": "Ti site", "optB86b-vdW": "Ti site"}, "each route's highest saddle over the guest on its lowest site, eV": {"as an interstitial": {"r²SCAN": 4.33, "PBEsol": 4.5, "RPBE": 4.17, "optB86b-vdW": 4.24}, "by Ti vacancies": {"r²SCAN": 4.63, "PBEsol": 4.58, "RPBE": 4.26, "optB86b-vdW": 4.47}}, "lowest of these routes": {"r²SCAN": "as an interstitial", "PBEsol": "as an interstitial", "RPBE": "as an interstitial", "optB86b-vdW": "as an interstitial"}}}, "run_times": ["r²SCAN relaxation of the perfect supercell, in our DFT code (96 atoms): 67 s on 16 vCPUs (AMD EPYC).", "r²SCAN single points at the full cutoff, on the fine mesh with a search for lower electronic states, and on the coarse mesh, in our DFT code, 6 runs (96 to 97 atoms): 22 to 31 s each on one H100.", "single points in PBEsol, RPBE, optB86b-vdW, in our DFT code, 4 runs (96 to 97 atoms): 11 to 17 s each on one H100.", "relaxations of a reference crystal or molecule in each functional, in our DFT code, 8 runs (1 to 8 atoms): 5 to 53 s each on 8 vCPUs (AMD EPYC, Intel Xeon).", "a search for single sites' forms with the learned potential PET-MAD-S 1.6, which only proposes structures, 2 runs (96 atoms): 70 to 85 s each on 4 vCPUs (AMD EPYC).", "r²SCAN relaxations of one site, in our DFT code, 2 runs (96 atoms): 73 to 171 s each on 8 vCPUs (AMD EPYC 9755, Intel Xeon Platinum 8488C).", "a search for forms and paths with the learned potential PET-MAD-S 1.6, which only proposes structures (97 atoms): 840 s on 8 vCPUs (Intel Xeon).", "a stretch of the search for the lowest path, which is many r²SCAN relaxations and elastic bands, in our DFT code (97 atoms): 77 s on one H100."]}